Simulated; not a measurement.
{"formula": "NbV2Sn", "space_group": "P4/mmm", "property": "Mössbauer parameters", "of": {"nucleus": "119Sn"}, "method": {"name": "r²SCAN", "program": "dft", "known_error": "In our tests its isomer shifts missed 27 measured ones by 0.12 mm/s on average, and its splittings were typically a quarter off, and too large for tin(II)."}, "notes": ["The parameters are for atoms at rest. Velocities are for the γ ray of 23.87 keV. The splitting has the sign of eQVzz, for the excited level's tabulated quadrupole moment Q of −132 mb (Stone, IAEA, INDC(NDS)-0833, 2021).", "The hyperfine field rests on the calculated magnetic order, leaves out its orbital and dipolar parts, and isn't given as a value. At Sb in Pd₂MnSb it was 15% too large (Phys. Rev. C 13, OSTI 7362589).", "The isomer shift is against CaSnO₃ or SnO₂, from the density at the nucleus by a straight line that is fitted to the measured shifts of 27 sites. How well it ranks similar crystals hasn't been tested.", "Spin–orbit coupling is left out, which can move the gradients at and beside Sn. In our tests it moved some heavy elements' by next to nothing, and Bi's in Bi₂Se₃ by over half.", "The gradients are those of the magnetic state, whose order, uneven filling of the orbitals or slight distortion can give a site a gradient or an asymmetry that the structure's symmetry forbids.", "The remaining notes are on the crystal's structure and ground state.", "r²SCAN can give a metal moments that are too large, or that the real one lacks, and can choose the wrong order."], "values": {"sites": {"Sn": {"isomer_shift_mm_per_s": 1.42, "quadrupole_splitting_mm_per_s": -0.6, "Vzz_1e21_V_per_m2": 7.22, "asymmetry": 0, "Vzz_axis": "along c", "contact_hyperfine_field_T": null}}}, "structure": {"cell": {"a": 4.363, "c": 3.479}, "sites": [["Nb", "1a", 0, 0, 0], ["V", "2e", 0, 0.5, 0.5], ["Sn", "1c", 0.5, 0.5, 0]], "relaxed_in": "r²SCAN", "starting_structure": "a calculated one from the Alexandria database"}, "ground_state": {"method": "r²SCAN", "program": "dft", "energy_above_hull_meV_per_atom": 35, "magnetic_order": "antiferromagnetic"}, "notes_on_the_results": {"notes": ["At Sn the calculation gives a contact hyperfine field of zero.", "By Löwdin's projections, Sn's valence shell holds 1.29 s and 3.21 p electrons, of which the p orbital along the axis of Vzz holds 0.99 electrons, and the two across it 1.11 each on average. These counts move charge from anions to cations, so they compare only between sites with like neighbours, and to about 0.03 electron. In our tests an imbalance of under 0.2 electron followed the gradient poorly. In a few test crystals an s electron was worth about +3.6 mm/s of shift, and a p electron −0.4."]}, "run_times": {"this_property": ["r²SCAN single point with electric field gradients, 2 runs (8 atoms, spin-polarised): 13 s (1,440 k-points) and 20 s (3,042 k-points) on 16 vCPUs (AMD EPYC).", "r²SCAN single point (8 atoms, 640 k-points, spin-polarised): 55 s on 4 vCPUs (Intel Xeon).", "Together these used 12 vCPU-minutes."]}}